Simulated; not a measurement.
{"formula": "SrFe(TeO3)2", "space_group": "C2/c", "property": "refractive index and optical absorption", "method": {"name": "r²SCAN+U by independent particles, moved to HSE06's gap, without excitons, local fields, phonons or spin–orbit coupling", "program": "dft", "known_error": "We have no test on magnets, and in our tests on 54 other crystals with direct gaps over 1.2 eV, it missed the refractive index measured below the gap by 3% on average."}, "notes": ["In a magnet one shift for all transitions is crude, and those within an ion's own shell, which colour many such crystals, are missing. If p, d or f levels of Te form a band edge, spin–orbit coupling mixes them, which can brighten a weak or forbidden transition, though not one that parity forbids.", "The onsets share the error of HSE06's gap. In our tests on 44 magnetic insulators of 3d metals, HSE06 missed the measured gap, mostly an edge of absorption, by 0.7 eV on average, and was usually too wide.", "Coordinates of k are in the reciprocal axes of the conventional cell.", "The remaining notes are on the crystal's structure and ground state.", "In our tests on oxides, the gap in r²SCAN with a U missed measured ones by 0.5 eV on average, and was about as often too wide as too narrow.", "r²SCAN+U can choose the wrong magnetic order, or give one to a crystal that really has none."], "caution": "The crystal's structure or ground state is in some doubt; see the notes after the results.", "structure": {"cell": {"a": 9.093, "b": 12.911, "c": 7.581, "beta": 124.59}, "sites": [["Sr", "4e", 0, 0.0547, 0.25], ["Fe", "4e", 0, 0.7786, 0.25], ["Te", "8f", 0.15, 0.4046, 0.1626], ["O", "8f", 0.0908, 0.1102, 0.6291], ["O", "8f", 0.1548, 0.3346, 0.955], ["O", "8f", 0.1729, 0.4608, 0.587]], "relaxed_in": "r²SCAN+U (U = 2.5 eV on Fe)", "starting_structure": "a calculated one from the Alexandria database"}, "values": {"refractive_index_at_long_wavelengths": 1.9, "electronic_permittivity": 3.6, "refractive_index_at_589_nm": 1.96, "refractive_index_at_589_nm_by_polarisation": {"at 17° from c": 1.89, "along b": 1.96, "at 51° from a": 2.02}, "birefringence_at_long_wavelengths": 0.112, "birefringence_at_589_nm": 0.128, "abbe_number": null, "onset_of_direct_absorption_at_1_per_μm_eV": 2.8, "onset_above_band_gap_eV": 0.07, "onset_of_direct_absorption_at_10_per_μm_eV": 4.58, "direct_absorption_at_589_nm_per_μm": 0, "efficiency_of_an_ideal_solar_cell_0.5_μm_thick_by_direct_absorption_percent": 4.1}, "ground_state": {"method": "r²SCAN+U", "program": "dft", "energy_above_hull_meV_per_atom": 172, "magnetic_order": "antiferromagnetic"}, "notes_on_the_results": {"notes": ["Every transition is moved up by 0.47 eV, which makes the least direct gap 2.75 eV, as in HSE06. That is also its band gap, to within 0.02 eV.", "The transition across r²SCAN+U's least direct gap, at the zone-boundary point k = (1, 0, −0.5), is weak: its Kane energy 2|p|²/m is 0.03 eV, as a mean over polarisations. The first transition at that point whose mean Kane energy is 1 eV or more lies 2.94 eV higher.", "The polarisations' onsets lie close together: their spread, from where one reaches 1 per μm to where all do, is 0.05 eV.", "Up to 10 eV, the mean ε₂, smoothed by 0.1 eV, has peaks of 4.5 at 6.1 eV and 3.3 at 8.7 eV.", "The mean index rises by 0.0517 from 656 to 486 nm, for an Abbe number of 18.5, which doesn't count, since the crystal absorbs at or near those wavelengths.", "Sunlight (AM1.5G) offers 3.7 mA/cm² above the band gap of 2.73 eV, of which a film 500 nm thick on a mirror, with no reflection at its front, absorbs 1.9. With only the radiative loss of a perfect absorber with that gap, a film's efficiency would be 4.1%.", "The remaining notes are on the crystal's structure and ground state.", "The crystal's relaxation moved far from the starting structure."]}, "run_times": {"this_property": ["HSE06 single point with band energies, 2 runs (20 atoms, 3×3×3 k-mesh, bands at 5 k-points, spin-polarised): 78 to 79 s each on 16 vCPUs (AMD EPYC).", "PBEsol+U single point, 2 runs (20 atoms, 8 k-points, spin-polarised): 15 to 18 s each on 4 vCPUs (AMD EPYC).", "PBEsol+U search for the lowest filling of the orbitals (20 atoms, 8 k-points, spin-polarised, light settings): 54 s on 4 vCPUs (AMD EPYC).", "r²SCAN+U single point with independent-particle optics (20 atoms, 105 k-points, 187 bands, k·p interpolation between the k-points, spin-polarised): 2.0 min on 16 vCPUs (AMD EPYC).", "r²SCAN+U single point with independent-particle optics (20 atoms, 105 k-points, 1 k-point for the optics, 52 empty bands, spin-polarised): 1.8 min on 16 vCPUs (AMD EPYC).", "Together these used 1.8 vCPU-hours."]}}